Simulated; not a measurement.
{"formula": "Sc2Rh3Ir3", "space_group": "Pmmm", "property": "electric field gradients and quadrupole couplings", "method": {"name": "r²SCAN", "program": "dft", "known_error": "These runs use's own PAW data, which differ from the ground state's."}, "notes": ["The gradients are for atoms at rest. Vzz is the tensor's principal value of largest size. A coupling is the size of eQVzz/h, for the isotope's tabulated quadrupole moment Q (Stone, IAEA, INDC(NDS)-0833, 2021). A site's number counts its element's sites in the structure's order.", "Spin–orbit coupling is left out, which can move the gradients at and beside Ir. In our tests it moved some heavy elements' by next to nothing, and Bi's in Bi₂Se₃ by over half."], "caution": "Some of these results are doubtful; see the notes after them.", "values": {"sites": {"Sc": {"Vzz_1e21_V_per_m2": -0.59, "asymmetry": 0.93, "isotope": "45Sc", "quadrupole_coupling_size_MHz": 3.16, "highest_NQR_line_MHz": 0.613}, "Rh1": {"Vzz_1e21_V_per_m2": -5.59, "asymmetry": 0.27}, "Rh2": {"Vzz_1e21_V_per_m2": -5.22, "asymmetry": 0.15}, "Rh3": {"Vzz_1e21_V_per_m2": -4.96, "asymmetry": 0.13}, "Ir1": {"Vzz_1e21_V_per_m2": -10.7, "asymmetry": 0.2, "Vzz_axis": "along a", "isotope": "191Ir", "quadrupole_coupling_size_MHz": 211, "highest_NQR_line_MHz": 106}, "Ir2": {"Vzz_1e21_V_per_m2": -11.4, "asymmetry": 0.09, "Vzz_axis": "along c", "isotope": "191Ir", "quadrupole_coupling_size_MHz": 225, "highest_NQR_line_MHz": 113}}}, "structure": {"cell": {"a": 3.9, "b": 3.937, "c": 7.771}, "sites": [["Sc", "2q", 0, 0, 0.2487], ["Rh", "1b", 0.5, 0, 0], ["Rh", "1d", 0.5, 0, 0.5], ["Rh", "1e", 0, 0.5, 0], ["Ir", "1g", 0, 0.5, 0.5], ["Ir", "2t", 0.5, 0.5, 0.2509]], "relaxed_in": "r²SCAN", "starting_structure": "a calculated one from the Alexandria database"}, "ground_state": {"method": "r²SCAN", "program": "dft", "energy_above_hull_meV_per_atom": 6, "magnetic_order": "none"}, "notes_on_the_results": {"notes": ["By Löwdin's projections in the DFT code, Ir1's d orbitals hold 7.98 electrons, and dxy + dx²−y² − (dxz + dyz)/2 − dz² is +0.13, with z along the axis of Vzz; Ir2's d orbitals hold 8.00 electrons, and dxy + dx²−y² − (dxz + dyz)/2 − dz² is +0.13, with z along the axis of Vzz. These counts move charge from anions to cations, so they compare only between sites with like neighbours, and to about 0.03 electron. A positive imbalance makes Vzz more positive, but uneven p orbitals, which aren't counted, often outweigh it.", "The gradient at Ir1 and Ir2 is less sure than the known error says.", "At Sc, Rh1, Rh2 and Rh3, a coarser mesh of k-points may change the gradient by up to a quarter, or by 0.04 × 10²¹ V/m² where it is small.", "Where the asymmetry is near 1, Vzz's sign and axis say little."]}, "run_times": {"this_property": ["r²SCAN single point with electric field gradients (8 atoms, 3,328 k-points): 3.3 min on 4 vCPUs (Intel Xeon).", "r²SCAN single point with electric field gradients on a coarser k-mesh as a check (8 atoms, 1,568 k-points): 84 s on 4 vCPUs (Intel Xeon).", "r²SCAN single point (8 atoms, 800 k-points): 55 s on 4 vCPUs (Intel Xeon).", "Together these used 23 vCPU-minutes."]}}